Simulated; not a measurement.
{"formula": "YMg3Pt12", "space_group": "P4/mmm", "property": "electric field gradients and quadrupole couplings", "method": {"name": "r²SCAN", "program": "dft", "known_error": "These runs use's own PAW data, which differ from the ground state's."}, "notes": ["The gradients are for atoms at rest. Vzz is the tensor's principal value of largest size. A coupling is the size of eQVzz/h, for the isotope's tabulated quadrupole moment Q (Stone, IAEA, INDC(NDS)-0833, 2021). A site's number counts its element's sites in the structure's order.", "Spin–orbit coupling is left out, which can move the gradients at and beside Pt. In our tests it moved some heavy elements' by next to nothing, and Bi's in Bi₂Se₃ by over half."], "caution": "Some of these results are doubtful; see the notes after them.", "structure": {"cell": {"a": 3.977, "c": 15.859}, "sites": [["Y", "1a", 0, 0, 0], ["Mg", "1b", 0, 0, 0.5], ["Mg", "2g", 0, 0, 0.2565], ["Pt", "1c", 0.5, 0.5, 0], ["Pt", "1d", 0.5, 0.5, 0.5], ["Pt", "2h", 0.5, 0.5, 0.2554], ["Pt", "4i", 0, 0.5, 0.1341], ["Pt", "4i", 0, 0.5, 0.3778]], "relaxed_in": "r²SCAN", "starting_structure": "a guess, made by putting other elements into another crystal's structure, and relaxing or resizing it with learned potentials"}, "values": {"sites": {"Y": {"Vzz_1e21_V_per_m2": -0.31, "asymmetry": 0.0}, "Mg1": {"Vzz_1e21_V_per_m2": -0.05, "asymmetry": 0.0, "isotope": "25Mg", "quadrupole_coupling_size_MHz": 0.244, "highest_NQR_line_MHz": 0.073}, "Mg2": {"Vzz_1e21_V_per_m2": -0.08, "asymmetry": 0.0, "isotope": "25Mg", "quadrupole_coupling_size_MHz": 0.407, "highest_NQR_line_MHz": 0.122}, "Pt1": {"Vzz_1e21_V_per_m2": -19.1, "asymmetry": 0.0, "Vzz_axis": "along c"}, "Pt2": {"Vzz_1e21_V_per_m2": -5.54, "asymmetry": 0.0, "Vzz_axis": "along c"}, "Pt3": {"Vzz_1e21_V_per_m2": -3.28, "asymmetry": 0.0, "Vzz_axis": "along c"}, "Pt4": {"Vzz_1e21_V_per_m2": -7.73, "asymmetry": 0.43, "Vzz_axis": "at right angles to c"}, "Pt5": {"Vzz_1e21_V_per_m2": -5.73, "asymmetry": 0.62, "Vzz_axis": "at right angles to c"}}}, "ground_state": {"method": "r²SCAN", "program": "dft", "energy_above_hull_meV_per_atom": 10, "magnetic_order": "none"}, "notes_on_the_results": {"notes": ["At Pt4, a coarser mesh of k-points changes the gradient by 7%.", "By Löwdin's projections in the DFT code, Pt1's d orbitals hold 9.02 electrons, and dxy + dx²−y² − (dxz + dyz)/2 − dz² is +0.05, with z along the axis of Vzz; Pt4's d orbitals hold 9.05 electrons, and dxy + dx²−y² − (dxz + dyz)/2 − dz² is +0.11, with z along the axis of Vzz; Pt5's d orbitals hold 9.09 electrons, and dxy + dx²−y² − (dxz + dyz)/2 − dz² is +0.15, with z along the axis of Vzz. These counts move charge from anions to cations, so they compare only between sites with like neighbours, and to about 0.03 electron. A positive imbalance makes Vzz more positive, but uneven p orbitals, which aren't counted, often outweigh it.", "The gradient at Pt1, Pt2, Pt3, Pt4 and Pt5 is what is left of large parts that cancel.", "At Y, Mg1 and Mg2, a coarser mesh of k-points may change the gradient by up to a quarter, or by 0.04 × 10²¹ V/m² where it is small.", "We haven't compared a gradient at Pt1, Pt2, Pt3, Pt4 and Pt5 with measurement, so the known error doesn't cover it."]}, "run_times": {"this_property": ["r²SCAN single point with electric field gradients (16 atoms, 768 k-points): 75 s on 4 vCPUs (Intel Xeon).", "r²SCAN single point with electric field gradients on a coarser k-mesh as a check (16 atoms, 392 k-points): 1.8 min on 4 vCPUs (Intel Xeon).", "r²SCAN single point (16 atoms, 864 k-points): 23 s on 16 vCPUs (AMD EPYC).", "Together these used 18 vCPU-minutes."]}}